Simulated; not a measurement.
{"formula": "Ti4Zn3Al2", "space_group": "C2/m", "property": "Bader charges", "method": {"name": "r²SCAN, with Bader's analysis of the density", "program": "our DFT code", "known_error": "In our tests on over 100 crystals, our DFT code's and VASP's mean charges of an element differed by 0.01 e in the median, and by about 0.3 e at most, in perchlorates, where our DFT code's match a calculation with all the electrons."}, "notes": ["Sites are numbered by element in the order of the structure's list, and are given only where an element's atoms differ by 0.05 e or more.", "A Bader charge is not an oxidation state: in a salt it's usually smaller, and in an alloy it also counts how the atoms share the space.", "Our own script averages the atoms' charges, and gives any maximum of the density on a bond between two like atoms of a non-metal or metalloid to those atoms.", "Electrons between the atoms, as in an electride, count as an atom's unless the density has a maximum there.", "The remaining notes are on the crystal's structure and ground state.", "r²SCAN can give a metal moments that are too large, or that the real one lacks, and can choose the wrong order."], "caution": "The crystal's structure or ground state is in some doubt; see the notes after the results.", "structure": {"cell": {"a": 9.247, "b": 3.786, "c": 8.459, "beta": 107.06}, "sites": [["Ti", "4i", 0.0211, 0, 0.6665], ["Ti", "4i", 0.3244, 0, 0.1136], ["Zn", "2a", 0, 0, 0], ["Zn", "4i", 0.3132, 0, 0.4423], ["Al", "4i", 0.3486, 0, 0.7773]], "relaxed_in": "r²SCAN", "starting_structure": "a calculated one from the Alexandria database"}, "values": {"mean_charges_e": {"Ti": 0.86, "Zn": -0.94, "Al": -0.31}, "charges_of_unlike_sites_e": {"Zn1": -1.18, "Zn2": -0.82}, "mean_basin_volumes_Å3": {"Ti": 12.8, "Zn": 18.6, "Al": 17.2}}, "ground_state": {"method": "r²SCAN", "program": "our DFT code", "energy_above_hull_meV_per_atom": 110, "magnetic_order": "antiferromagnetic", "kind_of_order_is_decided_in_this_method": false}, "notes_on_the_results": {"notes": ["The remaining notes are on the crystal's structure and ground state.", "The magnetic order is undecided, since the lowest states are too close to rank with confidence."]}, "run_times": {"this_property": ["Our DFT code, r²SCAN single point with Bader charges (18 atoms, 480 k-points, spin-polarised): 91 s on 16 vCPUs (Intel Xeon)."]}}